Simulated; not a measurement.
{"formula": "Ti10Si3Sb3", "space_group": "P-62m", "property": "relaxed structure and formation energy", "method": {"name": "r²SCAN", "program": "dft", "known_error": "On alloys and other crystals with few anions or none in our tests, it missed measured formation enthalpies by 0.05 eV per atom and volumes by 1.5% on average. Its competing phases and elements may have used any of our builds. Put on one zero, their energies agreed within 0.13 meV per atom in nine of ten, but about one magnetic run in fifty ended in another state."}, "notes": ["A learned potential took the relaxation's first steps, and DFT finished it. No distortion of lower symmetry was looked for, except any that an order of spins or orbitals brings, so the crystal may be unstable against one.", "The values with spin–orbit coupling rest on a further run, with no atom moved. All the others leave it out.", "The hull is built from a list of measured and predicted phases of these elements, in the same method. Most of those were relaxed by a learned potential and then loosely by DFT, which in a few left the potential's cell as it was.", "In our tests the cohesive energies of 22 transition metals missed by 0.4 eV per atom on average, and a compound carries its elements' errors in proportion.", "The states at the Fermi level are averaged over about 0.1 eV.", "A label such as Ti1 counts that element's sites, in the structure's order.", "The formation energy is relative to ω-Ti (lower in r²SCAN than its usual form), diamond Si and rhombohedral Sb.", "Our list of phases has no other structure of this formula, so none was compared."], "structure": {"cell": {"a": 7.727, "c": 5.267}, "sites": [["Ti", "3f", 0.2545, 0, 0], ["Ti", "3g", 0.7622, 0, 0.5], ["Ti", "4h", "1/3", "2/3", 0.2361], ["Si", "3f", 0.6166, 0, 0], ["Sb", "3g", 0.3996, 0, 0.5]], "relaxed_in": "r²SCAN", "before_relaxation": {"source": "a guess, made by putting other elements into a structure that a learned potential had relaxed, and scaling its cell", "space_group": "P-62m", "cell": {"a": 7.806, "c": 5.28}, "sites": [["Ti", "3f", 0.2487, 0, 0], ["Ti", "3g", 0.75, 0, 0.5], ["Ti", "4h", "1/3", "2/3", 0.2509], ["Si", "3f", 0.6109, 0, 0], ["Sb", "3g", 0.3877, 0, 0.5]]}}, "values": {"formation_energy_eV_per_atom": -0.635, "energy_above_hull_meV_per_atom": 90, "cohesive_energy_eV_per_atom": 4.91, "band_gap_eV": 0.0, "states_at_fermi_level_per_eV_per_atom": 0.76, "unenhanced_sommerfeld_coefficient_mJ_per_K2_per_mol_of_atoms": 1.78, "density_g_per_cm3": 5.66, "volume_Å3_per_atom": 17.02, "magnetic_order": "none", "formation_energy_with_spin_orbit_eV_per_atom": -0.634, "band_gap_with_spin_orbit_eV": 0.0, "states_at_fermi_level_with_spin_orbit_per_eV_per_atom": 0.76, "dimensions_of_bonding": 3, "is_polar": false, "nearest_neighbours_Å": {"Ti–Ti": 2.49, "Ti–Si": 2.61, "Ti–Sb": 2.69}, "neighbours": {"Ti1": "3 Si (2 at 2.61 and 1 at 2.80 Å), 2 Sb at 2.86 Å and 10 Ti (4 at 3.18, 4 at 3.25 and 2 at 3.41 Å)", "Ti2": "3 Sb (2 at 2.69 and 1 at 2.80 Å), 2 Si at 2.86 Å and 10 Ti (2 at 3.18, 4 at 3.25 and 4 at 3.32 Å)", "Ti3": "8 Ti (2 at 2.49 to 2.78 and 6 at 3.18 to 3.32 Å), 3 Si at 2.71 Å and 3 Sb at 2.74 Å", "Si": "9 Ti at 2.61 to 2.86 Å and 2 Sb at 3.12 Å", "Sb": "9 Ti at 2.69 to 2.86 Å and 2 Si at 3.12 Å"}, "lowest_mixture_of_other_formulas": [{"formula": "Ti5SiSb2", "space_group": "I4/mcm", "share_of_atoms": 0.75, "formation_energy_eV_per_atom": -0.698, "structure_is_from": "the Materials Project"}, {"formula": "Ti5Si3", "space_group": "P6_3/mcm", "share_of_atoms": 0.25, "formation_energy_eV_per_atom": -0.802, "structure_is_from": "the Materials Project"}], "energy_above_that_mixture_meV_per_atom": 90}, "notes_on_the_results": {"notes": ["No lower state came from starting with parallel or opposed spins. The first, coarse run had moments, which died in the relaxation."]}, "run_times": {"relaxation_and_ground_state": ["The learned potential PET-MAD, first guess at the structure, which DFT may not use (16 atoms): 9 s on 4 vCPUs (AMD EPYC).", "r²SCAN single point, 12 runs (16 atoms): from 15 s (175 k-points, light settings) to 84 s (175 k-points, spin-polarised, light settings) on 4 vCPUs, summing to 9.7 min.", "r²SCAN single point, 8 runs (spin-polarised, light settings): from 15 s (16 atoms, 175 k-points) to 55 s (32 atoms, 144 k-points) on 16 vCPUs, summing to 5.0 min.", "r²SCAN relaxation, 2 runs (16 atoms, 175 k-points, spin-polarised, 5 steps): 35 to 38 s each on 16 vCPUs (AMD EPYC).", "r²SCAN single point with band energies (16 atoms, 200 k-points, bands at 104 k-points): 15 s on 16 vCPUs (AMD EPYC).", "r²SCAN single point with density of states (16 atoms, 96 k-points, 768-point k-mesh for the density of states): 15 s on 16 vCPUs (AMD EPYC).", "r²SCAN+SOC single point with density of states (16 atoms, 96 k-points, 768-point k-mesh for the density of states): 88 s on 16 vCPUs (Intel Xeon).", "Together these used 2.8 vCPU-hours."]}}